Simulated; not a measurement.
{"formula": "Li5OsO5", "space_group": "C2/m", "property": "relaxed structure and formation energy", "method": {"name": "r²SCAN", "program": "dft", "known_error": "On oxides and halides in our tests, it missed measured formation enthalpies by 0.07 eV per atom and volumes by 1% on average. Its competing phases and elements may have used any of our builds. Put on one zero, their energies agreed within 0.13 meV per atom in nine of ten, but about one magnetic run in fifty ended in another state."}, "notes": ["A learned potential took the relaxation's first steps, and DFT finished it. No distortion of lower symmetry was looked for, except any that an order of spins or orbitals brings, so the crystal may be unstable against one.", "The values with spin–orbit coupling rest on a further run, with no atom moved and the spins started along c. All the others leave it out.", "The hull is built from a list of measured and predicted phases of these elements, in the same method. Most of those were relaxed by a learned potential and then loosely by DFT, which in a few left the potential's cell as it was.", "In our tests the cohesive energies of 22 transition metals missed by 0.4 eV per atom on average, and a compound carries its elements' errors in proportion.", "A label such as Li1 counts that element's sites, in the structure's order.", "The formation energy is relative to bcc Li, hcp Os and O₂ molecules.", "Our list of phases has no other structure of this formula, so none was compared.", "Its gap is called direct or indirect in the zone of the magnetic cell, which is twice as large as the crystal's primitive cell and folds its bands.", "With spin–orbit coupling a gap in r²SCAN is usually too narrow, so it needn't be nearer the real one than the gap without.", "The magnetic orders were compared without spin–orbit coupling, which is strong on Os, and can change which is lowest.", "r²SCAN can choose the wrong magnetic order, or give one to a crystal that really has none."], "caution": "Some of these results are doubtful; see the notes after them.", "values": {"formation_energy_eV_per_atom": -1.865, "energy_above_hull_meV_per_atom": 0, "cohesive_energy_eV_per_atom": 4.61, "band_gap_eV": 1.39, "gap_is_direct": true, "least_direct_gap_eV": 1.39, "density_g_per_cm3": 4.94, "volume_Å3_per_atom": 9.32, "magnetic_order": "antiferromagnetic", "kind_of_order_is_decided_in_this_method": true, "net_moment_μB_per_formula_unit": 0.0, "formation_energy_with_spin_orbit_eV_per_atom": -1.866, "band_gap_with_spin_orbit_eV": 1.21, "dimensions_of_bonding": 3, "is_polar": false, "nearest_neighbours_Å": {"Os–O": 1.92, "Li–O": 1.93}, "neighbours": {"Li1": "4 O (2 at 1.97 and 2 at 2.07 Å) [LiO₄ square, angles 86 to 94°]", "Li2": "5 O (4 at 1.93 to 2.00 and 1 at 2.39 Å) [LiO₅ square pyramid]", "Li3": "5 O (3 at 1.98, 1 at 2.04 and 1 at 2.28 Å) [distorted LiO₅ square pyramid]", "Os": "6 O (2 at 1.92 and 4 at 1.98 Å) [OsO₆ octahedron]", "O1": "2 Os at 1.92 Å (180° apart) and 4 Li (2 at 2.28 and 2 at 2.39 Å)", "O2": "5 Li (1 at 1.93, 1 at 1.97 and 3 at 1.98 Å) and 1 Os at 1.98 Å", "O3": "5 Li at 1.95 to 2.07 Å and 1 Os at 1.98 Å"}, "shortest_distances_of_other_pairs_Å": {"Li–Li": 2.53, "Li–Os": 2.81, "Os–Os": 3.85}, "lowest_mixture_of_other_formulas": [{"formula": "Li3OsO4", "space_group": "P-1", "share_of_atoms": 0.727, "formation_energy_eV_per_atom": -1.806, "structure_is_from": "our own calculations"}, {"formula": "Li2O", "space_group": "Fm-3m", "share_of_atoms": 0.273, "formation_energy_eV_per_atom": -1.982, "structure_is_from": "the Materials Project"}], "energy_above_that_mixture_meV_per_atom": -11}, "structure": {"cell": {"a": 9.688, "b": 3.847, "c": 5.792, "beta": 108.29}, "sites": [["Li", "2a", 0, 0, 0], ["Li", "4i", 0.2862, 0, 0.1522], ["Li", "4i", 0.305, 0, 0.6403], ["Os", "2c", 0, 0, 0.5], ["O", "2d", 0, 0.5, 0.5], ["O", "4i", 0.1457, 0, 0.3257], ["O", "4i", 0.1539, 0, 0.8191]], "relaxed_in": "r²SCAN", "before_relaxation": {"source": "a calculated one, made by putting other elements into a structure from the Materials Project or the Crystallography Open Database and relaxing it with the learned potential PET-OMat", "space_group": "C2/m", "cell": {"a": 9.865, "b": 3.823, "c": 5.903, "beta": 108.29}, "sites": [["Li", "2a", 0, 0, 0], ["Li", "4i", 0.2829, 0, 0.1496], ["Li", "4i", 0.3003, 0, 0.6401], ["Os", "2c", 0, 0, 0.5], ["O", "2d", 0, 0.5, 0.5], ["O", "4i", 0.145, 0, 0.324], ["O", "4i", 0.153, 0, 0.819]]}}, "notes_on_the_results": {"notes": ["Through its 4 O, Li1 shares edges with 2 Li and 2 Os, and corners with 12 Li (Li–O–Li 100 to 180°). Through its 5 O, Li2 shares edges with 6 Li and 2 Os, and corners with 7 Li (Li–O–Li 99 to 180°) and 2 Os. Through its 5 O, Li3 shares edges with 5 Li and 3 Os, and corners with 9 Li (Li–O–Li 99 to 180°). Through its 6 O, Os shares edges with 12 Li, and corners with 4 Li and 2 Os (Os–O–Os 180°).", "Without a U, the gap in r²SCAN of a compound with moments on an open d shell can be several times too narrow."]}, "run_times": {"relaxation_and_ground_state": ["r²SCAN single point, 4 runs (11 atoms): from 11 s to 17 s (both of those: 100 k-points, spin-polarised) on 4 vCPUs (Intel Xeon), summing to 56 s.", "r²SCAN single point, 12 runs (spin-polarised): from 8 s (11 atoms, 288 k-points, light settings) to 30 s (11 atoms, 972 k-points) on 16 vCPUs (Intel Xeon), summing to 3.3 min.", "r²SCAN relaxation, 5 runs (spin-polarised): from 16 s (22 atoms, 48 k-points, 5 steps) to 29 s (11 atoms, 392 k-points, 6 steps) on 16 vCPUs (Intel Xeon), summing to 1.9 min.", "r²SCAN single point with band energies, 3 runs (22 atoms, spin-polarised): from 7 s (36 k-points, bands at 9 k-points) to 36 s (210 k-points, bands at 15 k-points) on 16 vCPUs, summing to 59 s.", "r²SCAN+SOC single point with band energies, 2 runs (22 atoms, 36 k-points): 23 s (bands at 9 k-points) and 26 s (with a search for the band edges over many further k-points) on 16 vCPUs (Intel Xeon).", "Together these used 1.9 vCPU-hours."]}}